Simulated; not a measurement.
{"formula": "Ba2AuSb", "space_group": "Fm-3m", "property": "effective masses", "method": {"name": "r²SCAN+rVV10 without spin–orbit coupling or phonons, as the bare bands' conductivity masses, averaged over each edge's carriers at 300 K", "program": "The DFT code and BoltzTraP2 26.3.1", "known_error": "In our tests against HSE06 with spin–orbit coupling, r²SCAN's mean masses were 8% off for the electrons of 12 semiconductors and 13% off for the holes of nine, which were mostly too light."}, "notes": ["The distance to the next band is the least at one k-point, among the states within 0.1 eV of the edge.", "Spin–orbit coupling on its heavy atoms can change the masses markedly.", "Coordinates of k are in the reciprocal axes of the conventional cell.", "The remaining notes are on the crystal's structure and ground state.", "Without spin–orbit coupling, a narrow gap in r²SCAN+rVV10 of a compound of Sb, Te, Hg or Tl can be too wide as well as too narrow."], "caution": "Some of these results are doubtful; see the notes after them.", "values": {"electron_mass_mₑ": 0.2, "electron_density_of_states_mass_mₑ": 0.96, "effective_density_of_conduction_states_at_300_K_per_cm3": 2.4e+19, "conduction_bottom_at": "near k = (0.43, 0.01, 0.01)", "distance_to_the_next_conduction_band_eV": 0.6, "hole_mass_mₑ": 0.28, "hole_density_of_states_mass_mₑ": 1.6, "effective_density_of_valence_states_at_300_K_per_cm3": 5e+19, "valence_top_at": "L", "distance_to_the_next_valence_band_eV": 0.71}, "structure": {"cell": {"a": 8.199}, "sites": [["Ba", "8c", 0.25, 0.25, 0.25], ["Au", "4a", 0, 0, 0], ["Sb", "4b", 0.5, 0.5, 0.5]], "relaxed_in": "r²SCAN+rVV10", "starting_structure": "a calculated one from the Open Quantum Materials Database"}, "ground_state": {"method": "r²SCAN+rVV10", "program": "dft", "energy_above_hull_meV_per_atom": 13, "magnetic_order": "none"}, "notes_on_the_results": {"notes": ["HSE06 puts the valence top near k = (0.4, 0.4, 0.4), so the holes' masses may differ from these."]}, "run_times": {"this_property": ["r²SCAN+rVV10 single point with band energies, 5 runs (4 atoms, 4×4×4 k-mesh): from 6 s (bands at 2 k-points) to 13 s (bands at 252 k-points) on 4 vCPUs (AMD EPYC), summing to 51 s.", "r²SCAN+rVV10 single point with band energies, 2 runs (4 atoms, 4×4×4 k-mesh, bands at 320 k-points): 6 to 8 s each on 16 vCPUs (AMD EPYC).", "BoltzTraP2, band interpolation and Boltzmann transport (4 atoms, 3 bands, 491 irreducible k-points): 17 s on 4 vCPUs (AMD EPYC).", "Together these used 8.3 vCPU-minutes."]}}